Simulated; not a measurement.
{"material": "amorphous Zr₇₆La₁₆Hf₈ oxide", "nominal_atomic_percent": {"Hf": 2.74, "La": 5.48, "O": 65.75, "Zr": 26.03}, "how_its_cells_were_made": "The learned potential PET-MAD-S 1.6 cooled 6 melts of about 101 atoms (starting temperature 3600 to 4300 K) at 81 to 240 K/ps, with its pressure corrected to DFT's, to 45% of their starting temperature, and then to 300 K in a few ps. VASP, in r²SCAN+rVV10 without spin, then relaxed each glass's atoms and volume at 0 K. Springs kept the hot anions from pairing. So fast a quench leaves more disorder than a real glass has, and the composition may really crystallise or unmix.", "cell": "Number 6 of 6. One cell's values scatter about the glass's.", "atoms_in_the_cell": {"Hf": 2, "La": 6, "O": 67, "Zr": 27}, "structure": {"method": "A learned potential's quench, last relaxed in r²SCAN+rVV10 by our DFT code.", "cubic_cell_side_angstrom": 11.112, "positions_angstrom": {"Hf": [[0.16, 8.53, 10.59], [6.65, 1.88, 8.01]], "La": [[1.44, 9.3, 6.57], [5.12, 1.62, 1.01], [7.06, 9.72, 10.41], [5.33, 6.3, 1.25], [9.51, 3.85, 9.87], [7.15, 9.98, 6.31]], "O": [[5.21, 0.03, 8.36], [10.48, 0.99, 2.73], [9.65, 3.62, 7.58], [2.93, 5.72, 8.45], [6.96, 7.94, 1.09], [4.8, 2.93, 8.03], [4.7, 8.47, 2.81], [5.22, 5.82, 10.03], [7.28, 3.71, 8.81], [2.34, 2.44, 7.86], [3.24, 0.43, 5.16], [1.22, 7.29, 3.77], [11.01, 7.34, 1.28], [1.07, 6.73, 10.29], [5.31, 2.84, 3.56], [8.42, 0.36, 4.79], [8.82, 5.31, 0.47], [0.01, 9.94, 1.04], [3.31, 0.67, 2.4], [2.05, 9.39, 10.6], [9.45, 7.93, 3.15], [10.29, 2.66, 5.42], [9.58, 2.88, 1.17], [8.36, 0.96, 7.65], [6.76, 7.49, 8.09], [6.24, 4.02, 0.79], [2.61, 10.91, 7.81], [2.14, 9.52, 2.53], [0.89, 4.02, 0.37], [9.16, 8.11, 10.51], [3.66, 3.28, 10.59], [2.55, 3.31, 2.32], [11.06, 1.66, 9.16], [1.18, 2.01, 4.1], [7.4, 1.67, 2.05], [7.79, 5.88, 2.71], [5.0, 8.58, 9.9], [0.76, 7.0, 6.63], [3.89, 3.03, 5.63], [0.72, 4.01, 9.02], [3.0, 6.41, 1.82], [8.9, 8.07, 6.27], [9.92, 6.09, 8.69], [8.33, 9.68, 8.36], [8.31, 10.1, 1.73], [9.04, 0.3, 10.44], [7.28, 5.54, 5.52], [3.15, 0.61, 10.58], [5.71, 10.98, 3.71], [10.94, 9.26, 8.71], [4.9, 5.48, 6.79], [3.33, 8.4, 7.97], [6.98, 8.56, 4.4], [2.82, 5.5, 5.06], [5.07, 5.84, 3.65], [8.16, 3.31, 3.88], [3.26, 8.69, 5.02], [0.35, 4.83, 2.9], [6.91, 3.04, 6.03], [9.81, 5.6, 5.12], [11.03, 0.48, 6.78], [1.11, 4.41, 6.58], [0.99, 1.51, 0.67], [5.65, 10.48, 0.97], [6.25, 1.78, 10.08], [5.87, 0.89, 6.14], [0.12, 9.96, 4.56]], "Zr": [[3.16, 2.25, 3.84], [0.52, 2.83, 2.26], [1.23, 5.76, 1.24], [9.11, 0.75, 1.29], [1.86, 2.59, 10.18], [8.84, 7.11, 1.28], [3.17, 4.31, 7.05], [0.26, 2.58, 7.29], [7.96, 3.91, 1.93], [9.88, 0.02, 8.59], [8.75, 3.98, 5.82], [0.71, 5.7, 4.97], [0.84, 5.94, 8.4], [8.3, 7.04, 4.6], [5.53, 3.84, 9.85], [6.83, 1.66, 4.31], [8.74, 7.66, 8.23], [3.39, 7.04, 3.81], [4.75, 7.03, 8.46], [0.19, 8.86, 2.9], [3.88, 1.13, 7.02], [6.57, 9.49, 2.55], [3.75, 10.17, 3.71], [1.96, 10.87, 0.93], [10.42, 0.75, 4.75], [3.65, 9.99, 9.31], [5.56, 4.57, 5.11]]}}, "density": {"method": "The volume that VASP's r²SCAN+rVV10 gave after the learned potential's quench.", "known_error": "It was 4% from the measured density (root mean square) in 45 oxide glasses and dense films.", "g_per_cm3": 5.72}, "thermal_conductivity": {"method": "Calculated by the harmonic theory of Allen and Feldman, in r²SCAN+rVV10 without spin, by our plane-wave PAW DFT code. That relaxed the cell's atoms again at its volume, to 0.003 eV/Å, and found its force constants by perturbation theory, at 500 eV and Γ. They were interpolated to 4×4×4 wavevectors, with the long-ranged forces of the Born charges. A mode's diffusivity sums its couplings to the others by the heat flux, and we gave that sum's delta function a Gaussian's standard deviation of 1.1 meV, which is four spacings of the lower half of the modes. The modes have Bose–Einstein statistics, and the structure is frozen at every temperature. Anharmonicity, the long free paths of sound waves, any electrons' heat and a film's interfaces are left out.", "known_error": "It usually reads low, and it failed its check on films. For about 55 bulk oxide glasses at room temperature, it gave a median 0.8 of the measured value, and 0.65 to 1.1 for eight in ten. About a quarter of those were measured as diffusivities, which we multiplied by our own heat capacities. For 19 oxide and nitride films the median was 0.8 too, but that range was 0.5 to 1.6, and it predicted the changes between one laboratory's films no better than assuming none. In–Zn and In–Ga–Zn oxides read 0.45 to 0.75, and no oxide of Hf or Zr could be checked. Other temperatures are nearly unchecked, and the cold values can be much lower still, as Si₃N₄'s was at 100 K.", "at_300_k_w_per_m_k": 0.888, "along_x_y_and_z_at_300_k_w_per_m_k": [0.84, 0.9, 0.925], "by_temperature_w_per_m_k": {"100 K": 0.44, "150 K": 0.617, "200 K": 0.742, "250 K": 0.828, "300 K": 0.888, "400 K": 0.961, "500 K": 1.0, "600 K": 1.02}}, "dielectric_response": {"method": "Perturbation theory in r²SCAN+rVV10 by our DFT code, on a shifted 2×2×2 mesh, with the ions' part from the harmonic modes at Γ. One soft mode can dominate that part in a cell.", "known_error": "These weren't themselves checked against measurements. In 356 oxide cells both constants were a median 2% above those of a method in VASP, whose static constant erred by about 25% against measured oxides. That one was 1.6 to 1.8 times too high for five of nine films with much La or Zr, and only 0.4 to 0.6 of the four highest measured constants, those of Nb₂O₅, SrTa₂O₆, LaLuO₃ and a bismuth borate.", "electronic_dielectric_constant": 4.5, "static_dielectric_constant": 22.7, "mean_born_charges_e": {"Hf": 4.91, "La": 4.31, "O": -2.6, "Zr": 5.14}}, "notes_on_the_results": {"remarks": ["1 of the 6 melts showed Bragg peaks at first, and ended amorphous only when cooled again, faster."]}, "run_times": ["r²SCAN+rVV10 relaxation, perturbation theory with a field and Allen–Feldman sums in our DFT code (102 atoms): 672 s on 16 vCPUs (AMD EPYC)."]}